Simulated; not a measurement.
{"formula": "Zr3Ni2IrAl3", "space_group": "P-62m", "property": "Mössbauer parameters", "of": {"nucleus": "193Ir"}, "method": {"name": "r²SCAN", "program": "dft", "known_error": "These runs use's own PAW data, which differ from the ground state's."}, "notes": ["Spin–orbit coupling is left out, which can move the gradients at and beside Ir. In our tests it moved some heavy elements' by next to nothing, and Bi's in Bi₂Se₃ by over half."], "values": {"sites": {"Ir": {"isomer_shift_mm_per_s": 1.59, "quadrupole_splitting_mm_per_s": 2.35, "Vzz_1e21_V_per_m2": 15.2, "asymmetry": 0, "Vzz_axis": "along c"}}}, "structure": {"cell": {"a": 6.817, "c": 3.686}, "sites": [["Zr", "3f", 0.4138, 0, 0], ["Ni", "2d", "1/3", "2/3", 0.5], ["Ir", "1a", 0, 0, 0], ["Al", "3g", 0.7446, 0, 0.5]], "relaxed_in": "r²SCAN", "starting_structure": "a calculated one from the Open Quantum Materials Database"}, "ground_state": {"method": "r²SCAN", "program": "dft", "energy_above_hull_meV_per_atom": 46, "magnetic_order": "none"}, "notes_on_the_results": {"notes": ["The parameters are for atoms at rest. Velocities are for the γ ray of 73 keV. The splitting has the sign of eQVzz, for the ground level's tabulated quadrupole moment Q of +751 mb (Stone, IAEA, INDC(NDS)-0833, 2021).", "By Löwdin's projections in the DFT code, Ir's d orbitals hold 8.16 electrons, and dxy + dx²−y² − (dxz + dyz)/2 − dz² is −0.08, with z along the axis of Vzz. These counts move charge from anions to cations, so they compare only between sites with like neighbours, and to about 0.03 electron. A positive imbalance makes Vzz more positive, but uneven p orbitals, which aren't counted, often outweigh it.", "The isomer shift is against Ir metal, from the density at the nucleus by a straight line that is fitted to the measured shifts of 7 sites. So few sites make the known error itself unsure, and five of them are complex ions, which we calculated in salts of our own choice."]}, "run_times": {"this_property": ["r²SCAN single point with electric field gradients (9 atoms, 3,168 k-points): 2.4 min on 4 vCPUs (Intel Xeon).", "r²SCAN single point with electric field gradients on a coarser k-mesh as a check (9 atoms, 1,700 k-points): 26 s on 4 vCPUs (Intel Xeon).", "r²SCAN single point (9 atoms, 896 k-points): 25 s on 4 vCPUs (AMD EPYC).", "Together these used 13 vCPU-minutes."]}}